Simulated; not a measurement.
{"material": "amorphous Pr₀.₉Ti₀.₁O₀.₉₄N₀.₄ on 4H-SiC", "family": "amorphous insulators on GaN and silicon carbide", "design": {"channel": "4H-SiC", "host": "Pr", "guest": "Ti", "share": 0.1, "nitrogen": 0.3}, "what": "one periodic stack of amorphous Pr₀.₉Ti₀.₁O₀.₉₄N₀.₄ and 4H-SiC(0001), with two interfaces", "formula": "Pr35Ti4C120H24N19O44Si120", "method": "Quenched from the melt with the learned potential PET-MAD, and partly relaxed in r²SCAN (our DFT code) with the channel's inner planes held. The barriers use this stack's line-up, HSE06 edges for the channel, and dielectric-dependent PBE0 edges for the vibrating glass. The channel is two mirrored halves, whose backs are capped with hydrogen and face each other across a gap.", "check_against_measurements": {"summary": "Barriers for holes were compared with 18 photoemission values from three groups, mostly of simple oxides on GaN. A change of insulator within one group's values was 0.63 eV off, against 1.03 eV for predicting no change, but among the metal oxides alone it was hardly better than predicting no change. Barriers for electrons failed the same check (1.6 eV off, no better than no change), and oxynitrides, the interface's own dipole and the other properties are unchecked.", "properties": {"barrier for holes": {"bar": "missed, with an error in a change of 0.63 eV, where 0.5 was allowed and predicting no change gives 1.03", "least_change_taken_as_resolved": "0.65 eV"}}, "failed": {"barrier for electrons": "an error in a change of 1.63 eV, against a bar of 0.50 and 1.60 for predicting no change"}}, "known_limit": "Against 12 measured cases on GaN and SiC, ten of this method's conduction edges were within about 0.8 eV, as often high as low. MgO's was about 3 eV too low, and that of an oxide of Al and Ti 1.5 eV too high. So a change in the barrier for electrons between insulators was no better than predicting none. Where our DFT code holds a lanthanide's 4f shell in the core, it uses pslibrary's PAW files with an added f projector. That projector was set by agreement with VASP, so a repeat in VASP isn't wholly independent.", "caveats": ["The learned potential treated Pr as La. DFT has Pr with its 4f shell in the core, so the edges leave out any 4f levels.", "By our own rule, a cell is partly crystallised if its cations' strongest Bragg peak is over half a perfect crystal's. Glassy ones have 0.15 to 0.4 of it, and some lie between.", "The hybrid's gaps of these glasses can miss those of real films by about 2 eV either way. Silica's is 9.9 eV against a measured 8.9 (Afanas'ev and Stesmans, 2000), and MgO's barriers on GaN are 2.3 eV for holes and 0.1 for electrons, against a measured 1.2 and 2.8 (Supardan and colleagues, 2019)."], "quench_ps": 13.8, "partly_crystallised": false, "strongest_bragg_peak_of_the_cations": 0.224, "barriers_ev": {"electrons": -0.112, "holes": 0.233}, "r2scan_gap_at_one_k_point_ev": 0.951, "largest_force_left_ev_angstrom": 0.463, "structure_from_learned_potential": {"lattice_angstrom": [[9.228, 5.328, 0.0], [-9.228, 5.328, 0.0], [0.0, 0.0, 48.68]], "sites_fractional": [["Si", 0.9953, 0.4932, 0.5629], ["Si", 0.1757, 0.8416, 0.5631], ["Si", 0.0072, 0.0036, 0.5661], ["Si", 0.1658, 0.3336, 0.5657], ["Si", 0.3281, 0.6672, 0.5637], ["Si", 0.3359, 0.1696, 0.5625], ["Si", 0.4977, 0.4994, 0.5647], ["Si", 0.6629, 0.8305, 0.5646], ["Si", 0.5014, 0.9991, 0.5565], ["Si", 0.6645, 0.3278, 0.5629], ["Si", 0.8351, 0.6657, 0.5648], ["Si", 0.828, 0.1591, 0.5638], ["C", 0.1626, 0.6662, 0.5505], ["C", 0.3357, 0.0042, 0.5483], ["C", 0.169, 0.1701, 0.5507], ["C", 0.3313, 0.5004, 0.5514], ["C", 0.4977, 0.8289, 0.5495], ["C", 0.5018, 0.3355, 0.5502], ["C", 0.6668, 0.6653, 0.5515], ["C", 0.8332, 0.9959, 0.5514], ["C", 0.6692, 0.1668, 0.5484], ["C", 0.8308, 0.4976, 0.5507], ["C", 0.0027, 0.8339, 0.5515], ["C", 0.9979, 0.328, 0.5509], ["Si", 0.1655, 0.6663, 0.5115], ["Si", 0.3332, 0.0007, 0.5101], ["Si", 0.1666, 0.1676, 0.5119], ["Si", 0.3326, 0.4996, 0.512], ["Si", 0.4998, 0.8322, 0.5108], ["Si", 0.5003, 0.3343, 0.5114], ["Si", 0.6669, 0.6665, 0.5121], ["Si", 0.8337, 0.9991, 0.5122], ["Si", 0.6675, 0.167, 0.5103], ["Si", 0.8328, 0.5, 0.5116], ["Si", 0.0001, 0.8334, 0.5122], ["Si", 0.9999, 0.3319, 0.5118], ["C", 0.1667, 0.5, 0.4984], ["C", 0.3333, 0.8333, 0.4984], ["C", 0.1667, 1.0, 0.4984], ["C", 0.3333, 0.3333, 0.4984], ["C", 0.5, 0.6667, 0.4984], ["C", 0.5, 0.1667, 0.4984], ["C", 0.6667, 0.5, 0.4984], ["C", 0.8333, 0.8333, 0.4984], ["C", 0.6667, 1.0, 0.4984], ["C", 0.8333, 0.3333, 0.4984], ["C", 0.0, 0.6667, 0.4984], ["C", 0.0, 0.1667, 0.4984], ["Si", 0.1667, 0.5, 0.4595], ["Si", 0.3333, 0.8333, 0.4595], ["Si", 0.1667, 1.0, 0.4595], ["Si", 0.3333, 0.3333, 0.4595], ["Si", 0.5, 0.6667, 0.4595], ["Si", 0.5, 0.1667, 0.4595], ["Si", 0.6667, 0.5, 0.4595], ["Si", 0.8333, 0.8333, 0.4595], ["Si", 0.6667, 1.0, 0.4595], ["Si", 0.8333, 0.3333, 0.4595], ["Si", 0.0, 0.6667, 0.4595], ["Si", 0.0, 0.1667, 0.4595], ["C", 0.1667, 0.6667, 0.4465], ["C", 0.3333, 0.0, 0.4465], ["C", 0.1667, 0.1667, 0.4465], ["C", 0.3333, 0.5, 0.4465], ["C", 0.5, 0.8333, 0.4465], ["C", 0.5, 0.3333, 0.4465], ["C", 0.6667, 0.6667, 0.4465], ["C", 0.8333, 0.0, 0.4465], ["C", 0.6667, 0.1667, 0.4465], ["C", 0.8333, 0.5, 0.4465], ["C", 0.0, 0.8333, 0.4465], ["C", 0.0, 0.3333, 0.4465], ["Si", 0.1667, 0.6667, 0.4078], ["Si", 0.3333, 0.0, 0.4078], ["Si", 0.1667, 0.1667, 0.4078], ["Si", 0.3333, 0.5, 0.4078], ["Si", 0.5, 0.8333, 0.4078], ["Si", 0.5, 0.3333, 0.4078], ["Si", 0.6667, 0.6667, 0.4078], ["Si", 0.8333, 0.0, 0.4078], ["Si", 0.6667, 0.1667, 0.4078], ["Si", 0.8333, 0.5, 0.4078], ["Si", 0.0, 0.8333, 0.4078], ["Si", 0.0, 0.3333, 0.4078], ["C", 1.0, 0.5, 0.395], ["C", 0.1667, 0.8333, 0.395], ["C", 0.0, 0.0, 0.395], ["C", 0.1667, 0.3333, 0.395], ["C", 0.3333, 0.6667, 0.395], ["C", 0.3333, 0.1667, 0.395], ["C", 0.5, 0.5, 0.395], ["C", 0.6667, 0.8333, 0.395], ["C", 0.5, 1.0, 0.395], ["C", 0.6667, 0.3333, 0.395], ["C", 0.8333, 0.6667, 0.395], ["C", 0.8333, 0.1667, 0.395], ["Si", 1.0, 0.5, 0.3561], ["Si", 0.1667, 0.8333, 0.3561], ["Si", 0.0, 0.0, 0.3561], ["Si", 0.1667, 0.3333, 0.3561], ["Si", 0.3333, 0.6667, 0.3561], ["Si", 0.3333, 0.1667, 0.3561], ["Si", 0.5, 0.5, 0.3561], ["Si", 0.6667, 0.8333, 0.3561], ["Si", 0.5, 1.0, 0.3561], ["Si", 0.6667, 0.3333, 0.3561], ["Si", 0.8333, 0.6667, 0.3561], ["Si", 0.8333, 0.1667, 0.3561], ["C", 0.1667, 0.6667, 0.3431], ["C", 0.3333, 0.0, 0.3431], ["C", 0.1667, 0.1667, 0.3431], ["C", 0.3333, 0.5, 0.3431], ["C", 0.5, 0.8333, 0.3431], ["C", 0.5, 0.3333, 0.3431], ["C", 0.6667, 0.6667, 0.3431], ["C", 0.8333, 0.0, 0.3431], ["C", 0.6667, 0.1667, 0.3431], ["C", 0.8333, 0.5, 0.3431], ["C", 0.0, 0.8333, 0.3431], ["C", 0.0, 0.3333, 0.3431], ["H", 0.1667, 0.6667, 0.3211], ["H", 0.3333, 0.0, 0.3211], ["H", 0.1667, 0.1667, 0.3211], ["H", 0.3333, 0.5, 0.3211], ["H", 0.5, 0.8333, 0.3211], ["H", 0.5, 0.3333, 0.3211], ["H", 0.6667, 0.6667, 0.3211], ["H", 0.8333, 0.0, 0.3211], ["H", 0.6667, 0.1667, 0.3211], ["H", 0.8333, 0.5, 0.3211], ["H", 0.0, 0.8333, 0.3211], ["H", 0.0, 0.3333, 0.3211], ["Si", 0.0024, 0.501, 0.9977], ["Si", 0.1606, 0.8259, 0.9988], ["Si", 0.0053, 0.0036, 0.998], ["Si", 0.1734, 0.3442, 0.9978], ["Si", 0.3396, 0.6738, 0.002], ["Si", 0.3359, 0.1735, 0.9991], ["Si", 0.5052, 0.5088, 0.9995], ["Si", 0.6764, 0.8395, 0.0008], ["Si", 0.5044, 0.0032, 0.9979], ["Si", 0.6661, 0.337, 0.9985], ["Si", 0.833, 0.666, 0.0075], ["Si", 0.8378, 0.1695, 0.9989], ["C", 0.1678, 0.6663, 0.0133], ["C", 0.3337, 0.001, 0.0107], ["C", 0.1698, 0.1728, 0.0116], ["C", 0.3384, 0.5053, 0.0131], ["C", 0.5077, 0.8404, 0.0128], ["C", 0.5021, 0.3388, 0.0124], ["C", 0.667, 0.6701, 0.0147], ["C", 0.84, 0.0052, 0.0129], ["C", 0.6687, 0.1702, 0.0115], ["C", 0.835, 0.4979, 0.0129], ["C", 0.0015, 0.8363, 0.0138], ["C", 0.0029, 0.3359, 0.0121], ["Si", 0.1664, 0.6662, 0.0516], ["Si", 0.3335, 0.0001, 0.0506], ["Si", 0.1669, 0.168, 0.0509], ["Si", 0.3336, 0.5, 0.0517], ["Si", 0.5016, 0.8353, 0.0517], ["Si", 0.4999, 0.3339, 0.0513], ["Si", 0.6661, 0.6671, 0.0529], ["Si", 0.835, 0.0016, 0.0515], ["Si", 0.6668, 0.1671, 0.0509], ["Si", 0.8339, 0.4988, 0.052], ["Si", 0.0007, 0.8345, 0.0523], ["Si", 0.0009, 0.3338, 0.051], ["C", 0.1667, 0.5, 0.0645], ["C", 0.3333, 0.8333, 0.0645], ["C", 0.1667, 1.0, 0.0645], ["C", 0.3333, 0.3333, 0.0645], ["C", 0.5, 0.6667, 0.0645], ["C", 0.5, 0.1667, 0.0645], ["C", 0.6667, 0.5, 0.0645], ["C", 0.8333, 0.8333, 0.0645], ["C", 0.6667, 1.0, 0.0645], ["C", 0.8333, 0.3333, 0.0645], ["C", 0.0, 0.6667, 0.0645], ["C", 0.0, 0.1667, 0.0645], ["Si", 0.1667, 0.5, 0.1034], ["Si", 0.3333, 0.8333, 0.1034], ["Si", 0.1667, 1.0, 0.1034], ["Si", 0.3333, 0.3333, 0.1034], ["Si", 0.5, 0.6667, 0.1034], ["Si", 0.5, 0.1667, 0.1034], ["Si", 0.6667, 0.5, 0.1034], ["Si", 0.8333, 0.8333, 0.1034], ["Si", 0.6667, 1.0, 0.1034], ["Si", 0.8333, 0.3333, 0.1034], ["Si", 0.0, 0.6667, 0.1034], ["Si", 0.0, 0.1667, 0.1034], ["C", 0.1667, 0.6667, 0.1164], ["C", 0.3333, 0.0, 0.1164], ["C", 0.1667, 0.1667, 0.1164], ["C", 0.3333, 0.5, 0.1164], ["C", 0.5, 0.8333, 0.1164], ["C", 0.5, 0.3333, 0.1164], ["C", 0.6667, 0.6667, 0.1164], ["C", 0.8333, 0.0, 0.1164], ["C", 0.6667, 0.1667, 0.1164], ["C", 0.8333, 0.5, 0.1164], ["C", 0.0, 0.8333, 0.1164], ["C", 0.0, 0.3333, 0.1164], ["Si", 0.1667, 0.6667, 0.1552], ["Si", 0.3333, 0.0, 0.1552], ["Si", 0.1667, 0.1667, 0.1552], ["Si", 0.3333, 0.5, 0.1552], ["Si", 0.5, 0.8333, 0.1552], ["Si", 0.5, 0.3333, 0.1552], ["Si", 0.6667, 0.6667, 0.1552], ["Si", 0.8333, 0.0, 0.1552], ["Si", 0.6667, 0.1667, 0.1552], ["Si", 0.8333, 0.5, 0.1552], ["Si", 0.0, 0.8333, 0.1552], ["Si", 0.0, 0.3333, 0.1552], ["C", 1.0, 0.5, 0.168], ["C", 0.1667, 0.8333, 0.168], ["C", 0.0, 0.0, 0.168], ["C", 0.1667, 0.3333, 0.168], ["C", 0.3333, 0.6667, 0.168], ["C", 0.3333, 0.1667, 0.168], ["C", 0.5, 0.5, 0.168], ["C", 0.6667, 0.8333, 0.168], ["C", 0.5, 1.0, 0.168], ["C", 0.6667, 0.3333, 0.168], ["C", 0.8333, 0.6667, 0.168], ["C", 0.8333, 0.1667, 0.168], ["Si", 1.0, 0.5, 0.2069], ["Si", 0.1667, 0.8333, 0.2069], ["Si", 0.0, 0.0, 0.2069], ["Si", 0.1667, 0.3333, 0.2069], ["Si", 0.3333, 0.6667, 0.2069], ["Si", 0.3333, 0.1667, 0.2069], ["Si", 0.5, 0.5, 0.2069], ["Si", 0.6667, 0.8333, 0.2069], ["Si", 0.5, 1.0, 0.2069], ["Si", 0.6667, 0.3333, 0.2069], ["Si", 0.8333, 0.6667, 0.2069], ["Si", 0.8333, 0.1667, 0.2069], ["C", 0.1667, 0.6667, 0.2198], ["C", 0.3333, 0.0, 0.2198], ["C", 0.1667, 0.1667, 0.2198], ["C", 0.3333, 0.5, 0.2198], ["C", 0.5, 0.8333, 0.2198], ["C", 0.5, 0.3333, 0.2198], ["C", 0.6667, 0.6667, 0.2198], ["C", 0.8333, 0.0, 0.2198], ["C", 0.6667, 0.1667, 0.2198], ["C", 0.8333, 0.5, 0.2198], ["C", 0.0, 0.8333, 0.2198], ["C", 0.0, 0.3333, 0.2198], ["H", 0.1667, 0.6667, 0.2418], ["H", 0.3333, 0.0, 0.2418], ["H", 0.1667, 0.1667, 0.2418], ["H", 0.3333, 0.5, 0.2418], ["H", 0.5, 0.8333, 0.2418], ["H", 0.5, 0.3333, 0.2418], ["H", 0.6667, 0.6667, 0.2418], ["H", 0.8333, 0.0, 0.2418], ["H", 0.6667, 0.1667, 0.2418], ["H", 0.8333, 0.5, 0.2418], ["H", 0.0, 0.8333, 0.2418], ["H", 0.0, 0.3333, 0.2418], ["Pr", 0.8587, 0.6169, 0.6882], ["N", 0.0187, 0.39, 0.7447], ["O", 0.35, 0.1674, 0.5958], ["O", 0.3191, 0.6793, 0.5968], ["Pr", 0.4322, 0.3713, 0.9316], ["N", 0.3983, 0.0869, 0.8546], ["O", 0.4901, 0.4946, 0.5984], ["Pr", 0.4946, 0.8954, 0.7393], ["O", 0.6628, 0.3464, 0.9652], ["O", 0.7998, 0.1452, 0.597], ["O", 0.5607, 0.2832, 0.9035], ["O", 0.9983, 0.3095, 0.8454], ["Pr", 0.7068, 0.6082, 0.7631], ["N", 0.3893, 0.023, 0.7184], ["Pr", 0.0781, 0.6495, 0.7594], ["N", 0.1222, 0.6619, 0.8528], ["Pr", 0.767, 0.2843, 0.7505], ["O", 0.516, 0.9625, 0.6588], ["O", 0.239, 0.2202, 0.8166], ["N", 0.6532, 0.6515, 0.6612], ["Pr", 0.544, 0.79, 0.9328], ["N", 0.008, 0.9885, 0.9634], ["O", 0.3685, 0.6951, 0.7071], ["Pr", 0.9261, 0.7673, 0.8755], ["O", 0.0375, 0.8024, 0.6609], ["N", 0.2298, 0.3011, 0.9008], ["Pr", 0.7066, 0.217, 0.9325], ["N", 0.4386, 0.8024, 0.836], ["O", 0.6433, 0.8217, 0.5979], ["Pr", 0.0533, 0.929, 0.8002], ["O", 0.6942, 0.8328, 0.9676], ["Pr", 0.1456, 0.4634, 0.7004], ["O", 0.2953, 0.3817, 0.7308], ["Pr", 0.8966, 0.4708, 0.826], ["O", 0.8419, 0.4879, 0.7798], ["N", 0.2406, 0.8508, 0.7968], ["Pr", 0.9282, 0.2956, 0.6306], ["O", 0.2854, 0.4061, 0.6634], ["Pr", 0.138, 0.4493, 0.88], ["O", 0.458, 0.2074, 0.6477], ["Pr", 0.1788, 0.3621, 0.7741], ["O", 0.5115, 0.3948, 0.8471], ["Pr", 0.3958, 0.6018, 0.6325], ["Ti", 0.2433, 0.7095, 0.8204], ["Pr", 0.5967, 0.2025, 0.6869], ["O", 0.4839, 0.2275, 0.7859], ["O", 0.6646, 0.0564, 0.7753], ["Pr", 0.4801, 0.0527, 0.6161], ["O", 0.3481, 0.6847, 0.9682], ["O", 0.3418, 0.1859, 0.965], ["Pr", 0.0715, 0.6804, 0.6232], ["O", 0.7544, 0.7448, 0.9102], ["O", 0.1982, 0.6225, 0.6548], ["Pr", 0.2622, 0.8341, 0.6838], ["O", 0.9098, 0.2516, 0.9018], ["O", 0.1591, 0.9252, 0.8969], ["N", 0.482, 0.5017, 0.7948], ["N", 0.701, 0.0743, 0.7159], ["Pr", 0.5013, 0.0396, 0.8111], ["Pr", 0.212, 0.1885, 0.6298], ["Pr", 0.2837, 0.975, 0.9405], ["O", 0.8989, 0.0865, 0.6546], ["Ti", 0.1824, 0.5433, 0.9495], ["O", 0.958, 0.7811, 0.7629], ["O", 0.5691, 0.9743, 0.9054], ["O", 0.7646, 0.8266, 0.794], ["O", 0.2175, 0.8703, 0.596], ["Pr", 0.8352, 0.866, 0.6263], ["O", 0.5248, 0.5342, 0.9664], ["Pr", 0.8347, 0.9803, 0.7541], ["Pr", 0.2095, 0.145, 0.8649], ["N", 0.6114, 0.3908, 0.7223], ["O", 0.1656, 0.3383, 0.5999], ["Pr", 0.6421, 0.4517, 0.6295], ["N", 0.1297, 0.8022, 0.9648], ["Ti", 0.5569, 0.2603, 0.8644], ["O", 0.8173, 0.6483, 0.8368], ["O", 0.9587, 0.9792, 0.8562], ["Pr", 0.606, 0.6815, 0.8269], ["Pr", 0.6993, 0.9259, 0.6816], ["O", 0.0724, 0.6498, 0.7104], ["O", 0.8375, 0.66, 0.599], ["Pr", 0.3668, 0.2033, 0.7423], ["Pr", 0.8136, 0.1148, 0.8623], ["N", 0.006, 0.4994, 0.9626], ["O", 0.6547, 0.3009, 0.5962], ["N", 0.0271, 0.0136, 0.6006], ["Ti", 0.4342, 0.3296, 0.8114], ["O", 0.2681, 0.6369, 0.9142], ["N", 0.6828, 0.7681, 0.7279], ["N", 0.8129, 0.4161, 0.6599], ["Pr", 0.8819, 0.7519, 0.9501], ["Pr", 0.0297, 0.1725, 0.9352], ["O", 0.084, 0.1022, 0.7675], ["O", 0.5082, 0.0011, 0.9637], ["O", 0.8383, 0.1646, 0.9652], ["O", 0.1469, 0.5444, 0.7986], ["Pr", 0.4996, 0.5476, 0.7022], ["Pr", 0.3411, 0.8627, 0.8771], ["N", 0.6987, 0.243, 0.8453], ["O", 0.9843, 0.4766, 0.5963], ["N", 0.1922, 0.3745, 0.9624]]}, "structure_after_r2scan": {"lattice_angstrom": [[9.228, 5.328, 0.0], [-9.228, 5.328, 0.0], [0.0, 0.0, 48.68]], "sites_fractional": [["Si", 0.9934, 0.4902, 0.5637], ["Si", 0.1735, 0.8383, 0.5634], ["Si", 0.0023, 1.0, 0.5664], ["Si", 0.1651, 0.3324, 0.5652], ["Si", 0.3267, 0.6651, 0.564], ["Si", 0.334, 0.1701, 0.562], ["Si", 0.4957, 0.4983, 0.5645], ["Si", 0.6649, 0.831, 0.5643], ["Si", 0.5003, 0.9972, 0.5524], ["Si", 0.6609, 0.3277, 0.563], ["Si", 0.8318, 0.6627, 0.565], ["Si", 0.8286, 0.1595, 0.5644], ["C", 0.1612, 0.6641, 0.5508], ["C", 0.3348, 0.0023, 0.5486], ["C", 0.1658, 0.1669, 0.5508], ["C", 0.3305, 0.4999, 0.5511], ["C", 0.4972, 0.8285, 0.5497], ["C", 0.4995, 0.3349, 0.5497], ["C", 0.6657, 0.6645, 0.5514], ["C", 0.8325, 0.9966, 0.5512], ["C", 0.667, 0.1653, 0.549], ["C", 0.8295, 0.4956, 0.551], ["C", 0.001, 0.8318, 0.5519], ["C", 0.9969, 0.3273, 0.5509], ["Si", 0.1644, 0.6652, 0.5119], ["Si", 0.3325, 0.0005, 0.5098], ["Si", 0.166, 0.1673, 0.512], ["Si", 0.3321, 0.4993, 0.5121], ["Si", 0.4997, 0.8312, 0.5103], ["Si", 0.5, 0.3348, 0.5114], ["Si", 0.6672, 0.6662, 0.5122], ["Si", 0.8343, 0.9994, 0.5123], ["Si", 0.6679, 0.1675, 0.51], ["Si", 0.8325, 0.4999, 0.5119], ["Si", 0.9994, 0.8324, 0.5124], ["Si", 0.0, 0.3317, 0.512], ["C", 0.1667, 0.5, 0.4984], ["C", 0.3333, 0.8333, 0.4984], ["C", 0.1667, 1.0, 0.4984], ["C", 0.3333, 0.3333, 0.4984], ["C", 0.5, 0.6667, 0.4984], ["C", 0.5, 0.1667, 0.4984], ["C", 0.6667, 0.5, 0.4984], ["C", 0.8333, 0.8333, 0.4984], ["C", 0.6667, 1.0, 0.4984], ["C", 0.8333, 0.3333, 0.4984], ["C", 0.0, 0.6667, 0.4984], ["C", 0.0, 0.1667, 0.4984], ["Si", 0.1667, 0.5, 0.4595], ["Si", 0.3333, 0.8333, 0.4595], ["Si", 0.1667, 1.0, 0.4595], ["Si", 0.3333, 0.3333, 0.4595], ["Si", 0.5, 0.6667, 0.4595], ["Si", 0.5, 0.1667, 0.4595], ["Si", 0.6667, 0.5, 0.4595], ["Si", 0.8333, 0.8333, 0.4595], ["Si", 0.6667, 1.0, 0.4595], ["Si", 0.8333, 0.3333, 0.4595], ["Si", 0.0, 0.6667, 0.4595], ["Si", 0.0, 0.1667, 0.4595], ["C", 0.1667, 0.6667, 0.4465], ["C", 0.3333, 0.0, 0.4465], ["C", 0.1667, 0.1667, 0.4465], ["C", 0.3333, 0.5, 0.4465], ["C", 0.5, 0.8333, 0.4465], ["C", 0.5, 0.3333, 0.4465], ["C", 0.6667, 0.6667, 0.4465], ["C", 0.8333, 0.0, 0.4465], ["C", 0.6667, 0.1667, 0.4465], ["C", 0.8333, 0.5, 0.4465], ["C", 0.0, 0.8333, 0.4465], ["C", 0.0, 0.3333, 0.4465], ["Si", 0.1667, 0.6667, 0.4078], ["Si", 0.3333, 0.0, 0.4078], ["Si", 0.1667, 0.1667, 0.4078], ["Si", 0.3333, 0.5, 0.4078], ["Si", 0.5, 0.8333, 0.4078], ["Si", 0.5, 0.3333, 0.4078], ["Si", 0.6667, 0.6667, 0.4078], ["Si", 0.8333, 0.0, 0.4078], ["Si", 0.6667, 0.1667, 0.4078], ["Si", 0.8333, 0.5, 0.4078], ["Si", 0.0, 0.8333, 0.4078], ["Si", 0.0, 0.3333, 0.4078], ["C", 1.0, 0.5, 0.395], ["C", 0.1667, 0.8333, 0.395], ["C", 0.0, 0.0, 0.395], ["C", 0.1667, 0.3333, 0.395], ["C", 0.3333, 0.6667, 0.395], ["C", 0.3333, 0.1667, 0.395], ["C", 0.5, 0.5, 0.395], ["C", 0.6667, 0.8333, 0.395], ["C", 0.5, 1.0, 0.395], ["C", 0.6667, 0.3333, 0.395], ["C", 0.8333, 0.6667, 0.395], ["C", 0.8333, 0.1667, 0.395], ["Si", 1.0, 0.5, 0.3561], ["Si", 0.1667, 0.8333, 0.3561], ["Si", 0.0, 0.0, 0.3561], ["Si", 0.1667, 0.3333, 0.3561], ["Si", 0.3333, 0.6667, 0.3561], ["Si", 0.3333, 0.1667, 0.3561], ["Si", 0.5, 0.5, 0.3561], ["Si", 0.6667, 0.8333, 0.3561], ["Si", 0.5, 1.0, 0.3561], ["Si", 0.6667, 0.3333, 0.3561], ["Si", 0.8333, 0.6667, 0.3561], ["Si", 0.8333, 0.1667, 0.3561], ["C", 0.1667, 0.6667, 0.3431], ["C", 0.3333, 0.0, 0.3431], ["C", 0.1667, 0.1667, 0.3431], ["C", 0.3333, 0.5, 0.3431], ["C", 0.5, 0.8333, 0.3431], ["C", 0.5, 0.3333, 0.3431], ["C", 0.6667, 0.6667, 0.3431], ["C", 0.8333, 0.0, 0.3431], ["C", 0.6667, 0.1667, 0.3431], ["C", 0.8333, 0.5, 0.3431], ["C", 0.0, 0.8333, 0.3431], ["C", 0.0, 0.3333, 0.3431], ["H", 0.1667, 0.6667, 0.3211], ["H", 0.3333, 0.0, 0.3211], ["H", 0.1667, 0.1667, 0.3211], ["H", 0.3333, 0.5, 0.3211], ["H", 0.5, 0.8333, 0.3211], ["H", 0.5, 0.3333, 0.3211], ["H", 0.6667, 0.6667, 0.3211], ["H", 0.8333, 0.0, 0.3211], ["H", 0.6667, 0.1667, 0.3211], ["H", 0.8333, 0.5, 0.3211], ["H", 0.0, 0.8333, 0.3211], ["H", 0.0, 0.3333, 0.3211], ["Si", 0.0048, 0.4987, 0.9975], ["Si", 0.1541, 0.8194, 0.9984], ["Si", 0.0031, 0.002, 0.9976], ["Si", 0.1729, 0.3396, 0.998], ["Si", 0.3379, 0.6709, 0.002], ["Si", 0.3361, 0.1716, 0.999], ["Si", 0.505, 0.5059, 0.9988], ["Si", 0.6734, 0.8401, 0.0006], ["Si", 0.4984, 0.9997, 0.9971], ["Si", 0.6652, 0.3357, 0.998], ["Si", 0.8364, 0.6661, 0.0114], ["Si", 0.8327, 0.1676, 0.999], ["C", 0.1674, 0.6643, 0.0133], ["C", 0.3295, 0.9974, 0.0103], ["C", 0.1689, 0.1695, 0.0116], ["C", 0.3385, 0.5035, 0.0129], ["C", 0.5049, 0.8383, 0.0126], ["C", 0.502, 0.3375, 0.0122], ["C", 0.669, 0.6696, 0.0137], ["C", 0.8381, 0.0042, 0.0126], ["C", 0.6647, 0.1678, 0.0114], ["C", 0.836, 0.498, 0.0122], ["C", 0.0006, 0.8363, 0.0142], ["C", 0.0015, 0.3328, 0.012], ["Si", 0.1668, 0.6659, 0.0515], ["Si", 0.3328, 0.9991, 0.0503], ["Si", 0.1664, 0.1674, 0.0508], ["Si", 0.3335, 0.4993, 0.0514], ["Si", 0.5012, 0.8355, 0.0515], ["Si", 0.4995, 0.3333, 0.0511], ["Si", 0.6656, 0.667, 0.053], ["Si", 0.8348, 0.0017, 0.0513], ["Si", 0.6653, 0.1662, 0.0507], ["Si", 0.834, 0.4977, 0.0523], ["Si", 0.0015, 0.8358, 0.0529], ["Si", 0.001, 0.3333, 0.0508], ["C", 0.1667, 0.5, 0.0645], ["C", 0.3333, 0.8333, 0.0645], ["C", 0.1667, 1.0, 0.0645], ["C", 0.3333, 0.3333, 0.0645], ["C", 0.5, 0.6667, 0.0645], ["C", 0.5, 0.1667, 0.0645], ["C", 0.6667, 0.5, 0.0645], ["C", 0.8333, 0.8333, 0.0645], ["C", 0.6667, 1.0, 0.0645], ["C", 0.8333, 0.3333, 0.0645], ["C", 0.0, 0.6667, 0.0645], ["C", 0.0, 0.1667, 0.0645], ["Si", 0.1667, 0.5, 0.1034], ["Si", 0.3333, 0.8333, 0.1034], ["Si", 0.1667, 1.0, 0.1034], ["Si", 0.3333, 0.3333, 0.1034], ["Si", 0.5, 0.6667, 0.1034], ["Si", 0.5, 0.1667, 0.1034], ["Si", 0.6667, 0.5, 0.1034], ["Si", 0.8333, 0.8333, 0.1034], ["Si", 0.6667, 1.0, 0.1034], ["Si", 0.8333, 0.3333, 0.1034], ["Si", 0.0, 0.6667, 0.1034], ["Si", 0.0, 0.1667, 0.1034], ["C", 0.1667, 0.6667, 0.1164], ["C", 0.3333, 0.0, 0.1164], ["C", 0.1667, 0.1667, 0.1164], ["C", 0.3333, 0.5, 0.1164], ["C", 0.5, 0.8333, 0.1164], ["C", 0.5, 0.3333, 0.1164], ["C", 0.6667, 0.6667, 0.1164], ["C", 0.8333, 0.0, 0.1164], ["C", 0.6667, 0.1667, 0.1164], ["C", 0.8333, 0.5, 0.1164], ["C", 0.0, 0.8333, 0.1164], ["C", 0.0, 0.3333, 0.1164], ["Si", 0.1667, 0.6667, 0.1552], ["Si", 0.3333, 0.0, 0.1552], ["Si", 0.1667, 0.1667, 0.1552], ["Si", 0.3333, 0.5, 0.1552], ["Si", 0.5, 0.8333, 0.1552], ["Si", 0.5, 0.3333, 0.1552], ["Si", 0.6667, 0.6667, 0.1552], ["Si", 0.8333, 0.0, 0.1552], ["Si", 0.6667, 0.1667, 0.1552], ["Si", 0.8333, 0.5, 0.1552], ["Si", 0.0, 0.8333, 0.1552], ["Si", 0.0, 0.3333, 0.1552], ["C", 1.0, 0.5, 0.168], ["C", 0.1667, 0.8333, 0.168], ["C", 0.0, 0.0, 0.168], ["C", 0.1667, 0.3333, 0.168], ["C", 0.3333, 0.6667, 0.168], ["C", 0.3333, 0.1667, 0.168], ["C", 0.5, 0.5, 0.168], ["C", 0.6667, 0.8333, 0.168], ["C", 0.5, 1.0, 0.168], ["C", 0.6667, 0.3333, 0.168], ["C", 0.8333, 0.6667, 0.168], ["C", 0.8333, 0.1667, 0.168], ["Si", 1.0, 0.5, 0.2069], ["Si", 0.1667, 0.8333, 0.2069], ["Si", 0.0, 0.0, 0.2069], ["Si", 0.1667, 0.3333, 0.2069], ["Si", 0.3333, 0.6667, 0.2069], ["Si", 0.3333, 0.1667, 0.2069], ["Si", 0.5, 0.5, 0.2069], ["Si", 0.6667, 0.8333, 0.2069], ["Si", 0.5, 1.0, 0.2069], ["Si", 0.6667, 0.3333, 0.2069], ["Si", 0.8333, 0.6667, 0.2069], ["Si", 0.8333, 0.1667, 0.2069], ["C", 0.1667, 0.6667, 0.2198], ["C", 0.3333, 0.0, 0.2198], ["C", 0.1667, 0.1667, 0.2198], ["C", 0.3333, 0.5, 0.2198], ["C", 0.5, 0.8333, 0.2198], ["C", 0.5, 0.3333, 0.2198], ["C", 0.6667, 0.6667, 0.2198], ["C", 0.8333, 0.0, 0.2198], ["C", 0.6667, 0.1667, 0.2198], ["C", 0.8333, 0.5, 0.2198], ["C", 0.0, 0.8333, 0.2198], ["C", 0.0, 0.3333, 0.2198], ["H", 0.1667, 0.6667, 0.2418], ["H", 0.3333, 0.0, 0.2418], ["H", 0.1667, 0.1667, 0.2418], ["H", 0.3333, 0.5, 0.2418], ["H", 0.5, 0.8333, 0.2418], ["H", 0.5, 0.3333, 0.2418], ["H", 0.6667, 0.6667, 0.2418], ["H", 0.8333, 0.0, 0.2418], ["H", 0.6667, 0.1667, 0.2418], ["H", 0.8333, 0.5, 0.2418], ["H", 0.0, 0.8333, 0.2418], ["H", 0.0, 0.3333, 0.2418], ["Pr", 0.8454, 0.6, 0.6905], ["N", 0.9876, 0.3721, 0.7441], ["O", 0.3439, 0.1635, 0.595], ["O", 0.3222, 0.6802, 0.5968], ["Pr", 0.4114, 0.3606, 0.9316], ["N", 0.3629, 0.0572, 0.8556], ["O", 0.4853, 0.4892, 0.5981], ["Pr", 0.4513, 0.8931, 0.7394], ["O", 0.6683, 0.3497, 0.9649], ["O", 0.8007, 0.1514, 0.5972], ["O", 0.5291, 0.2591, 0.9043], ["O", 0.9689, 0.2867, 0.8463], ["Pr", 0.6828, 0.5836, 0.7643], ["N", 0.3572, 0.0198, 0.7169], ["Pr", 0.0446, 0.6259, 0.762], ["N", 0.0832, 0.6363, 0.8554], ["Pr", 0.7385, 0.261, 0.7514], ["O", 0.4794, 0.9579, 0.6584], ["O", 0.2, 0.1832, 0.8162], ["N", 0.5953, 0.6242, 0.6587], ["Pr", 0.5276, 0.7822, 0.9322], ["N", 0.0033, 0.9819, 0.9625], ["O", 0.3601, 0.6967, 0.7061], ["Pr", 0.8973, 0.7413, 0.8749], ["O", 0.0084, 0.7855, 0.6604], ["N", 0.1995, 0.2779, 0.9011], ["Pr", 0.6704, 0.1888, 0.933], ["N", 0.4008, 0.7703, 0.8368], ["O", 0.6473, 0.8249, 0.5972], ["Pr", 0.0154, 0.9123, 0.8006], ["O", 0.6868, 0.8325, 0.9673], ["Pr", 0.1299, 0.4573, 0.7017], ["O", 0.2691, 0.3735, 0.7298], ["Pr", 0.8614, 0.4421, 0.8273], ["O", 0.8106, 0.4622, 0.7812], ["N", 0.2005, 0.8215, 0.799], ["Pr", 0.9308, 0.2893, 0.6335], ["O", 0.1961, 0.3563, 0.6587], ["Pr", 0.0972, 0.4224, 0.8816], ["O", 0.4431, 0.2055, 0.6465], ["Pr", 0.142, 0.3358, 0.7735], ["O", 0.4708, 0.3583, 0.8466], ["Pr", 0.3601, 0.5653, 0.632], ["Ti", 0.2035, 0.6808, 0.8224], ["Pr", 0.5717, 0.1902, 0.6868], ["O", 0.4439, 0.1913, 0.7861], ["O", 0.6266, 0.0314, 0.7756], ["Pr", 0.4743, 0.0586, 0.6153], ["O", 0.3432, 0.6774, 0.9681], ["O", 0.3452, 0.1854, 0.9652], ["Pr", 0.0598, 0.6769, 0.6226], ["O", 0.7314, 0.7244, 0.912], ["O", 0.1808, 0.6172, 0.6543], ["Pr", 0.2361, 0.8235, 0.6831], ["O", 0.8772, 0.2364, 0.9037], ["O", 0.1255, 0.9027, 0.8963], ["N", 0.44, 0.4658, 0.7932], ["N", 0.6599, 0.0507, 0.7162], ["Pr", 0.464, 0.0079, 0.8125], ["Pr", 0.1997, 0.175, 0.6288], ["Pr", 0.2241, 0.9691, 0.9407], ["O", 0.8434, 0.0534, 0.6544], ["Ti", 0.1854, 0.5324, 0.9489], ["O", 0.9281, 0.7584, 0.7636], ["O", 0.5637, 0.9616, 0.9027], ["O", 0.7231, 0.7934, 0.7936], ["O", 0.2178, 0.8686, 0.5963], ["Pr", 0.8209, 0.8552, 0.6275], ["O", 0.5333, 0.5346, 0.9656], ["Pr", 0.7885, 0.9489, 0.7541], ["Pr", 0.1744, 0.117, 0.8652], ["N", 0.5939, 0.3781, 0.7237], ["O", 0.1672, 0.3364, 0.5993], ["Pr", 0.6338, 0.4487, 0.6299], ["N", 0.099, 0.7791, 0.9653], ["Ti", 0.5211, 0.2288, 0.8649], ["O", 0.7727, 0.6094, 0.8377], ["O", 0.9289, 0.9463, 0.8535], ["Pr", 0.5657, 0.6473, 0.8263], ["Pr", 0.6472, 0.8987, 0.6809], ["O", 0.0578, 0.6422, 0.712], ["O", 0.8298, 0.6529, 0.5993], ["Pr", 0.3532, 0.2038, 0.7419], ["Pr", 0.78, 0.0907, 0.8645], ["N", 0.0149, 0.4911, 0.9625], ["O", 0.6438, 0.2974, 0.5959], ["N", 0.0118, 0.0043, 0.601], ["Ti", 0.3949, 0.2959, 0.811], ["O", 0.274, 0.6247, 0.9135], ["N", 0.6749, 0.7393, 0.7262], ["N", 0.799, 0.4041, 0.6609], ["Pr", 0.834, 0.7304, 0.9526], ["Pr", 0.0097, 0.1711, 0.9372], ["O", 0.0292, 0.0817, 0.7685], ["O", 0.4944, 0.993, 0.9629], ["O", 0.8241, 0.1606, 0.9655], ["O", 0.1096, 0.5151, 0.8004], ["Pr", 0.4893, 0.5435, 0.704], ["Pr", 0.3093, 0.8342, 0.8785], ["N", 0.6627, 0.2111, 0.8451], ["O", 0.9827, 0.4724, 0.5971], ["N", 0.1957, 0.3651, 0.9625]]}, "definitions": "The barrier for holes is the channel's valence edge less the insulator's, and that for electrons is the insulator's conduction edge less the channel's. By our own rule, the glass's valence edge passes over one filled level for every 20 anions, which in oxides usually puts it 0.2 to 0.7 eV under the highest, and with nitrogen can put it further. Its conduction edge passes over up to as many empty levels that are spread over fewer than ten atoms.", "run_times": ["r²SCAN and HSE06 on the channel's crystal in our DFT code (8 atoms): 8 s on 16 vCPUs (Intel Xeon).", "melt, quench and vibrations of the glass with PET-MAD, 6 runs (94 atoms): 745 to 2,291 s each on 4 vCPUs (AMD EPYC, Intel Xeon).", "r²SCAN relaxation of the glass in our DFT code, 6 runs (94 atoms): 591 to 1,099 s each on 16 vCPUs (Intel Xeon).", "levels of the glass in our DFT code, once with HSE06 and twice with dielectric-dependent PBE0, 6 runs (94 atoms): 451 to 552 s each on 16 vCPUs (Intel Xeon).", "melt and quench of the insulator on the channel with PET-MAD, 10 runs (270 atoms): 620 to 3,597 s each on 16 vCPUs (AMD EPYC, Intel Xeon).", "r²SCAN relaxation of the stack in our DFT code, 10 runs (366 atoms): 353 to 1,117 s each on 16 vCPUs (AMD EPYC, Intel Xeon)."]}